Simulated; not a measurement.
{"subject": "β-Ga₂O₃ with Pb on 4.17% of the Ga sites (1.6×10²¹ cm⁻³)", "series": ["Dopants on 4.17% of the Ga sites of β-Ga₂O₃ (1.6×10²¹ cm⁻³)", "Pb on Ga in β-Ga₂O₃"], "host": {"name": "β-Ga₂O₃", "space_group": "C2/m", "conventional_vectors_ang": {"a": [12.256, 0.0, 0.005], "b": [0.0, 3.04, 0.0], "c": [-1.389, 0.0, 5.641]}, "about": "Its lattice was relaxed beforehand in our DFT code, with r²SCAN.", "conduction_edge_at": "Γ", "valence_edge_at": "a point 0.70 Å⁻¹ from Γ"}, "cell": {"about": "One neutral dopant in a periodic cell with the undoped lattice, so the dopants form an ordered array, all of them substitutional, with no pairs, clusters or compensating defects. It doesn't show whether so much can be dissolved, or how much of it would be active in a real sample. In particular, one neutral dopant can't form a negative DX centre by taking another's electron.", "formula": "Ga23O36Pb", "nearest_dopants_apart_ang": 8.7, "vectors_ang": [[4.74, 4.56, 5.643], [-4.74, 4.56, -5.643], [-7.517, 4.56, 5.638]]}, "structure": {"method": "r²SCAN in VASP 6.6.1 (our patched build), on a k-mesh of 3×3×3, through Γ, with our own optimiser. PBEsol first relaxed 12 starts with no symmetry in a cell of 60 atoms: the dopant on each of the 2 distinct sites, and on the best one or two, with its neighbours moved out or in, with a bond broken in either of two ways, and shaken. r²SCAN then relaxed the lowest few there, each with the symmetry that it nearly had, and the best once more with no symmetry and a bond stretched. A form with less symmetry is taken only if it's lower by about 0.03 eV. In r²SCAN, a dopant whose valence differs from the replaced atom's began with a moment, and unless one is given lost it, or was lower without it. A hybrid's own relaxation, which wasn't run, might trap a carrier that this leaves free.", "site": "Ga 4i, beside 6 O", "point_group": "m", "keeps_the_site's_symmetry": true, "dopant's_move_ang": 0.21, "bonds_ang": ["O 2.176", "O 2.202", "O 2.202", "O 2.282", "O 2.340", "O 2.340"], "moment_bohr_magnetons": 0.93, "the_replaced_atom's_bonds_ang": ["O 1.938", "O 1.945", "O 1.945", "O 2.012", "O 2.073", "O 2.073"], "atoms_near_the_dopant_ang": ["Pb 0.000 0.000 0.000", "O 2.174 0.000 0.099", "O -0.593 1.816 1.096", "O -0.593 -1.815 1.096", "O -2.066 0.000 -0.969", "O 0.116 1.658 -1.647", "O 0.115 -1.658 -1.647", "O 1.034 0.000 2.861", "Ga -0.038 3.096 -0.235", "Ga -0.038 -3.095 -0.235", "Ga 0.064 1.571 2.792", "Ga 0.064 -1.571 2.792", "Ga -1.764 1.521 -2.303", "Ga -1.764 -1.520 -2.303", "Ga -3.329 0.000 0.400", "Ga 2.996 -1.579 0.434", "Ga 2.996 1.579 0.434", "O -2.766 0.000 2.154", "O 2.416 0.000 -2.625", "O 1.884 -3.025 0.143", "O 1.884 3.025 0.143", "Ga 1.463 1.542 -2.929", "Ga 1.463 -1.542 -2.929", "O -1.362 0.000 -3.460", "O -1.968 3.075 -0.925", "O -1.968 -3.075 -0.925"], "other_forms": [{"energy_over_it_eV": 0.26, "site": "Ga 4i, beside 4 O", "point_group": "m", "keeps_the_site's_symmetry": true, "dopant's_move_ang": 0.03, "bonds_ang": ["O 2.093", "O 2.104", "O 2.104", "O 2.134"], "moment_bohr_magnetons": 0.93}], "notes": ["Another site or form lies close, and the other methods might prefer it."]}, "lattice_strain": {"method": "r²SCAN in VASP 6.6.1 (our patched build): the doped cell's stress, less the undoped cell's and corrected for the plane waves' cutoff and the forces left on its atoms, over the host's stiffness. This is the strain that would free the cell, to first order, averaged over the dopant's orientations. It includes the free carriers' own effect. The bands below are at the undoped lattice, and the gap's further change is the undoped host's under this strain, in r²SCAN.", "known_error": "Against measured lattices, for 17 dopants in Si, Ge, diamond, GaAs, GaSb and two oxides, the median error in the strain over the dopants' density was 0.25 Å³, or 9%, with every sign right, which passed our check. In those oxides, Nb's in SrTiO₃ was 1% too large, and Sn's in In₂O₃ 37% too small. It has no layered host.", "mean_linear_strain_percent": 0.799, "by_axis_percent": {"along a": 0.814, "along b": 1.056, "normal to a and b": 0.529}, "linear_strain_over_the_dopants'_density_ang3": 5.04, "gap's_further_change_eV": -0.19}, "bands": {"method": "Each method is a self-consistent run in VASP 6.6.1 (our patched build) on the structure above, with a Gaussian smearing of 0.08 eV and no spin–orbit coupling. Our own script unfolds its orbitals by projecting them on the host's Bloch states. A doped cell's band edge is where most of the weight of the host's edge state has gone, so the dopant's own states may lie in the gap beyond it. Where the dopant splits degenerate states, an edge or valley is the mean of those that fold onto one k-point of the cell. Changes are from the same cell with no dopant, and an edge's own shift is against the mean potential at the cores of the host's atoms beyond the dopant's neighbours. A share on an atom is that of the weight within all the atoms' spheres. Carriers count as free where over half of their orbital (or 35%, if that gives a whole number of them) lies on the host's few states nearest the edge, or nearly all on its nearest dozen, and the edge itself holds some. Two filled orbitals that share one such state evenly count as one. The plane waves reach 430 eV, with the PAW files Ga_d_GW, O_GW and Pb_d_GW. HSE06 takes Pb_d for the dopant. Levels are from the doped cell's valence edge, and their ranges are over the k-points that were run. The dopant's own are the states with over a quarter of their weight on it, within the energies that were looked at. For these levels, an edge that isn't well defined is taken as the undoped cell's, aligned by the potential at the cores, or, in a cell with no free carriers or partly filled band, as its lowest empty level, if that is higher.", "known_error": "Which of a dopant's carriers are bound, and its own levels, weren't checked against measurements, and one dopant in a cell can't be a mixture of charge states. Mo on 6.25% of In₂O₃'s In sites has no free electrons here in HSE06, though measured Mo-doped films have 2 to 5×10²⁰ cm⁻³. In our tests on F in ZnO and Al in Si, a cutoff of 620 eV with finer grids moved the meta-GGAs' change of gap, Fermi level and mass by at most 1%. For Al in 54 atoms of Si, a finer k-mesh moved HSE06's by 3%, 1% and under 1%. The array's shape matters. For 147 dopants in two shapes of cell, scaled to one concentration, r²SCAN's change of gap differed by a median of 0.012 eV (28% of it), and for one in ten by over 0.04 eV, or more than its own size. ", "HSE06, a screened hybrid": {"k_mesh": "2×2×2, shifted off Γ", "spin": "It was started with a moment, and the array's moments are all parallel. An edge's level is the two spins' mean.", "outcome": "It gives no free carriers.", "moment_bohr_magnetons": {"cell": 1.0, "in_the_dopant's_sphere": 0.3, "in_its_neighbours'": 0.59}, "undoped_gap_eV": 4.149, "conduction_edge": {"note": "It isn't well defined, since the dopant spreads its weight over levels that lie well apart.", "split_in_the_majority_spin_between": [{"shift_eV": -1.77, "weight_percent": 36}, {"shift_eV": 0.562, "weight_percent": 62}]}, "valence_edge": {"shift_eV": -0.01, "weight_kept_percent": 89, "on_the_dopant_percent": 0.5, "split_in_the_minority_spin_between": [{"shift_eV": -0.027, "weight_percent": 18}, {"shift_eV": 0.038, "weight_percent": 66}], "minority_spin_over_majority_eV": 0.042}, "gap_between_the_cell's_filled_and_empty_bands_at_the_k_points_run_eV": 0.715, "conduction_band_at_the_level_that_one_electron_for_each_dopant_would_reach": {"slope_over_the_undoped_band's": 0.94, "with_only_the_seven_nearest_put_down_to_the_array": 0.91, "with_the_array's_own_slowing": 0.77, "weight_kept_percent": 77, "on_the_dopant_percent": 3.5, "mostly_in_its_shell": "s", "on_the_replaced_atom_when_undoped_percent": 2.1}, "impurity_bands_in_the_gap": [{"spin": "majority", "range_at_its_few_k_points_eV": [2.39, 2.78], "on_the_dopant_percent": 36, "on_its_neighbours_percent": 52, "can_hold_electrons": 1}, {"spin": "minority", "range_at_its_few_k_points_eV": [3.49, 4.17], "on_the_dopant_percent": 34, "on_its_neighbours_percent": 48, "can_hold_electrons": 1}], "dopant's_own_levels": [{"shell": "s", "spin": "majority", "range_at_its_few_k_points_eV": [2.64, 2.78], "on_the_dopant_percent": 36}, {"shell": "s", "spin": "minority", "range_at_its_few_k_points_eV": [3.93, 4.17], "on_the_dopant_percent": 34}], "energies_looked_at_eV": [-1.1, 7.7], "notes": ["Its k-mesh is too coarse to give a wide band's mean level or filling, and may part one such band into several entries."]}, "r²SCAN, a meta-GGA": {"k_mesh": "4×4×4, shifted off Γ", "spin": "It was started with a moment, and the array's moments are all parallel. An edge's level is the two spins' mean.", "outcome": "The dopant mixes so strongly with the host's conduction band that its electrons are neither clearly free nor clearly bound, so they are given no number, Fermi level or mass.", "moment_bohr_magnetons": {"cell": 0.96, "in_the_dopant's_sphere": 0.32, "in_its_neighbours'": 0.56}, "undoped_gap_eV": 2.964, "conduction_edge": {"note": "It isn't well defined, since the dopant spreads its weight over levels that lie well apart.", "split_in_the_majority_spin_between": [{"shift_eV": -1.057, "weight_percent": 49}, {"shift_eV": 0.647, "weight_percent": 49}]}, "valence_edge": {"shift_eV": -0.015, "weight_kept_percent": 91, "on_the_dopant_percent": 0.3, "split_in_the_minority_spin_between": [{"shift_eV": -0.045, "weight_percent": 11}, {"shift_eV": 0.015, "weight_percent": 76}], "minority_spin_over_majority_eV": 0.032}, "gap_between_the_cell's_filled_and_empty_bands_at_the_k_points_run_eV": -0.061, "conduction_band_at_the_level_that_one_electron_for_each_dopant_would_reach": {"slope_over_the_undoped_band's": 0.95, "with_only_the_seven_nearest_put_down_to_the_array": 0.92, "with_the_array's_own_slowing": 0.77, "weight_kept_percent": 77, "on_the_dopant_percent": 4.0, "mostly_in_its_shell": "s", "on_the_replaced_atom_when_undoped_percent": 2.0}, "impurity_bands_in_the_gap": [{"spin": "majority", "mean_eV": 2.31, "range_eV": [1.92, 2.41], "filled_percent": 98, "on_the_dopant_percent": 37, "on_its_neighbours_percent": 49, "can_hold_electrons": 1}, {"spin": "minority", "mean_eV": 2.88, "range_eV": [2.35, 3.01], "filled_percent": 2, "on_the_dopant_percent": 36, "on_its_neighbours_percent": 47, "can_hold_electrons": 1}], "dopant's_own_levels": [{"shell": "s", "lies": "in the gap", "spin": "majority", "mean_eV": 2.31, "range_eV": [2.04, 2.41], "filled_percent": 98, "on_the_dopant_percent": 37}, {"shell": "s", "lies": "in the gap", "spin": "minority", "mean_eV": 2.89, "range_eV": [2.51, 3.01], "filled_percent": 2, "on_the_dopant_percent": 37}], "energies_looked_at_eV": [-1.1, 6.5], "notes": ["The cell's own gap is negative, as its filled and empty bands overlap."]}, "TASK, a meta-GGA made for band gaps": {"k_mesh": "4×4×4, shifted off Γ", "spin": "It was started with a moment, and the array's moments are all parallel. An edge's level is the two spins' mean.", "outcome": "It gives no free carriers.", "moment_bohr_magnetons": {"cell": 1.0, "in_the_dopant's_sphere": 0.38, "in_its_neighbours'": 0.61}, "undoped_gap_eV": 4.058, "conduction_edge": {"note": "It isn't well defined, since the dopant spreads its weight over levels that lie well apart.", "split_in_the_minority_spin_between": [{"shift_eV": -1.143, "weight_percent": 45}, {"shift_eV": 0.592, "weight_percent": 53}]}, "valence_edge": {"shift_eV": -0.01, "weight_kept_percent": 90, "on_the_dopant_percent": 0.4, "split_in_the_minority_spin_between": [{"shift_eV": -0.045, "weight_percent": 15}, {"shift_eV": 0.033, "weight_percent": 72}], "minority_spin_over_majority_eV": 0.046}, "gap_between_the_cell's_filled_and_empty_bands_at_the_k_points_run_eV": 0.344, "conduction_band_at_the_level_that_one_electron_for_each_dopant_would_reach": {"slope_over_the_undoped_band's": 0.96, "with_only_the_seven_nearest_put_down_to_the_array": 0.94, "with_the_array's_own_slowing": 0.82, "weight_kept_percent": 82, "on_the_dopant_percent": 2.6, "mostly_in_its_shell": "s", "on_the_replaced_atom_when_undoped_percent": 2.1}, "impurity_bands_in_the_gap": [{"spin": "majority", "mean_eV": 2.51, "range_eV": [2.26, 2.58], "filled_percent": 100, "on_the_dopant_percent": 39, "on_its_neighbours_percent": 50, "can_hold_electrons": 1}, {"spin": "minority", "mean_eV": 3.25, "range_eV": [2.92, 3.34], "filled_percent": 0, "on_the_dopant_percent": 40, "on_its_neighbours_percent": 48, "can_hold_electrons": 1}], "dopant's_own_levels": [{"shell": "s", "lies": "in the gap", "spin": "majority", "mean_eV": 2.51, "range_eV": [2.33, 2.58], "filled_percent": 100, "on_the_dopant_percent": 39}, {"shell": "s", "lies": "in the gap", "spin": "minority", "mean_eV": 3.26, "range_eV": [3.02, 3.34], "filled_percent": 0, "on_the_dopant_percent": 40}], "energies_looked_at_eV": [-1.1, 7.6]}, "LAK, a meta-GGA made for gaps and bonding": {"k_mesh": "4×4×4, shifted off Γ", "spin": "It was started with a moment, and the array's moments are all parallel. An edge's level is the two spins' mean.", "outcome": "It gives no free carriers.", "moment_bohr_magnetons": {"cell": 1.0, "in_the_dopant's_sphere": 0.37, "in_its_neighbours'": 0.6}, "undoped_gap_eV": 3.243, "conduction_edge": {"note": "It isn't well defined, since the dopant spreads its weight over levels that lie well apart.", "split_in_the_majority_spin_between": [{"shift_eV": -1.303, "weight_percent": 42}, {"shift_eV": 0.584, "weight_percent": 57}]}, "valence_edge": {"shift_eV": -0.012, "weight_kept_percent": 91, "on_the_dopant_percent": 0.4, "split_in_the_minority_spin_between": [{"shift_eV": -0.047, "weight_percent": 13}, {"shift_eV": 0.024, "weight_percent": 74}], "minority_spin_over_majority_eV": 0.037}, "gap_between_the_cell's_filled_and_empty_bands_at_the_k_points_run_eV": 0.247, "conduction_band_at_the_level_that_one_electron_for_each_dopant_would_reach": {"slope_over_the_undoped_band's": 0.95, "with_only_the_seven_nearest_put_down_to_the_array": 0.92, "with_the_array's_own_slowing": 0.78, "weight_kept_percent": 78, "on_the_dopant_percent": 4.0, "mostly_in_its_shell": "s", "on_the_replaced_atom_when_undoped_percent": 2.1}, "impurity_bands_in_the_gap": [{"spin": "majority", "mean_eV": 2.28, "range_eV": [1.95, 2.37], "filled_percent": 100, "on_the_dopant_percent": 38, "on_its_neighbours_percent": 50, "can_hold_electrons": 1}, {"spin": "minority", "mean_eV": 3.14, "range_eV": [2.62, 3.27], "filled_percent": 0, "on_the_dopant_percent": 37, "on_its_neighbours_percent": 46, "can_hold_electrons": 1}], "dopant's_own_levels": [{"shell": "s", "lies": "in the gap", "spin": "majority", "mean_eV": 2.29, "range_eV": [2.05, 2.37], "filled_percent": 100, "on_the_dopant_percent": 38}, {"shell": "s", "lies": "in the gap", "spin": "minority", "mean_eV": 3.15, "range_eV": [2.77, 3.27], "filled_percent": 0, "on_the_dopant_percent": 38}], "energies_looked_at_eV": [-1.1, 6.8]}, "agreement": "The methods that give one agree on the number of free carriers."}, "run_times": ["PBEsol relaxation of a doped cell in VASP, 12 runs (60 atoms): 202 to 488 s each on 8 vCPUs (AMD EPYC).", "r²SCAN relaxation of a doped cell in VASP, 3 runs (60 atoms): 3,306 to 6,362 s each on 32 vCPUs (AMD EPYC).", "r²SCAN stress of the doped cell in VASP (60 atoms): 2,132 s on 32 vCPUs (Intel Xeon).", "r²SCAN stress of the undoped cell in VASP (60 atoms): 1,383 s on 32 vCPUs (AMD EPYC).", "r²SCAN bands of the doped cell in VASP (60 atoms): 1,963 s on 32 vCPUs (Intel Xeon).", "r²SCAN bands of the undoped cell in VASP (60 atoms): 1,016 s on 32 vCPUs (AMD EPYC).", "TASK bands of the doped cell in VASP (60 atoms): 1,774 s on 32 vCPUs (AMD EPYC).", "TASK bands of the undoped cell in VASP (60 atoms): 1,125 s on 32 vCPUs (AMD EPYC).", "LAK bands of the doped cell in VASP (60 atoms): 1,862 s on 32 vCPUs (AMD EPYC).", "LAK bands of the undoped cell in VASP (60 atoms): 1,066 s on 32 vCPUs (AMD EPYC).", "HSE06 bands of the doped cell in VASP (60 atoms): 6,404 s on 32 vCPUs (AMD EPYC).", "HSE06 bands of the undoped cell in VASP (60 atoms): 4,177 s on 32 vCPUs (AMD EPYC)."]}